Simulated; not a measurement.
{"formula": "ScCuSi", "space_group": "P-62m", "property": "surface energy and work function", "of": {"face": "(1 0 -1 0)", "terminations": ["half a plane of Cu, with Si at 0.50 Å beneath it as cut", "half a plane of Cu, with ScCuSi at 1.34 Å beneath it as cut"]}, "method": {"name": "r²SCAN on a slab", "program": "dft", "known_error": "In our r²SCAN tests, work functions were 0.2 eV too low on average and up to 0.7 (37 faces of 16 crystals), and five elements' mean surface energies within 21% of measurement; compounds' are untested."}, "notes": ["The surface stress is rough: in our test on one face of a metal, it went from 0.8 to 1.9 N/m with the mesh and the thickness.", "The cut leaves half of one plane on each side, and a face that ends in a whole plane can have very different values.", "The cut breaks 19.9 Sc–Cu (2.87 to 3.09 Å), 11.9 Cu–Si (2.47 to 2.50 Å), 11.9 Sc–Si (2.73 to 2.75 Å), 8.0 Sc–Sc (3.28 Å) and 4.0 Cu–Cu (2.67 Å) bonds per nm², for the two new faces together.", "The slab's two sides differ, so its energy and stress are their means, and any pair of numbers is in the order of the terminations.", "The slab is bare and stoichiometric. A learned potential (PET-OMat) chose its cut and starting positions, from which r²SCAN relaxed it, with its middle held. A reconstruction may have been missed, and no other thickness was tried."], "structure": {"cell": {"a": 6.382, "c": 3.935}, "sites": [["Sc", "3f", 0.431, 0, 0], ["Cu", "3g", 0.758, 0, 0.5], ["Si", "1a", 0, 0, 0], ["Si", "2d", "1/3", "2/3", 0.5]], "relaxed_in": "r²SCAN", "starting_structure": "a calculated one from the Materials Project", "slab": {"atoms": 54, "thickness_A": 16.6, "surface_cell": {"a": 6.38, "b": 7.87, "gamma": 90.0}}}, "values": {"mean_surface_energy_J_per_m2": 1.89, "work_function_eV": [4.38, 3.96], "mean_tensile_surface_stress_averaged_over_directions_N_per_m": 0.8, "outer_atoms_move_out_from_slab_middle_A": [{"Cu": -0.27}, {"Cu": -0.35}]}, "ground_state": {"method": "r²SCAN", "program": "dft", "energy_above_hull_meV_per_atom": 0, "magnetic_order": "none"}, "notes_on_the_results": {"notes": ["Another cut of this face gives 1.9 J/m², as the mean of its two sides.", "Another cut of this face gives 1.93 J/m²."]}, "run_times": {"this_property": ["The learned potential PET-OMat, first guess at the structure, which DFT may not use (9 atoms): 11 s on 4 vCPUs (AMD EPYC).", "The learned potential PET-OMat, screening and relaxations of candidate slabs, 3 runs (at most 112 atoms): from 29 s (1 face) to 3.5 min (11 faces) on 16 vCPUs (AMD EPYC), summing to 5.3 min.", "r²SCAN relaxation in a fixed cell, 5 runs (cell with vacuum): from 29 s (27 atoms, 36 k-points, 5 steps) to 1.9 min (54 atoms, 30 k-points, 5 steps) on 16 vCPUs (AMD EPYC), summing to 6.0 min.", "r²SCAN single point, 6 runs: from 27 s (27 atoms, 81 k-points, cell with vacuum) to 1.9 min (54 atoms, 63 k-points, cell with vacuum) on 16 vCPUs (AMD EPYC), summing to 7.2 min.", "r²SCAN single point, 3 runs (9 atoms): from 26 s (1,377 k-points) to 2.1 min (1,728 k-points) on 4 vCPUs (AMD EPYC), summing to 4.1 min.", "Together these used 5.2 vCPU-hours.", "These runs were for 5 cuts of its faces together."]}}